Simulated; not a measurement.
{"formula": "In2HfF6", "space_group": "P-3m1", "property": "electronic permittivity and Born charges", "method": {"name": "HSE06 perturbation theory, with the ions held, on the structure from r²SCAN+rVV10", "program": "dft", "known_error": "In our tests of HSE06 on 19 crystals without moments, the electronic permittivity was typically 2% from the measured one, and at worst 35% too low."}, "notes": ["The indices and the reflectance, at normal incidence, hold well below the gap and above the vibrations, and the polarisability is by Clausius and Mossotti's relation. A single permittivity is a mean over directions, and the single index and the reflectance follow from the mean electronic permittivity. The principal indices are listed lowest first, and the birefringence is their spread.", "Tensors have x along a and y in the plane of a and b, and a Born tensor is that of the atom at its site's listed position, with a row for each direction of the field.", "The structure's stability wasn't tested in HSE06.", "The values leave out spin–orbit coupling.", "The remaining notes are on the crystal's structure and ground state.", "The gap of a halide in r²SCAN+rVV10 is typically 25 to 35% too narrow, by our tests."], "caution": "The crystal's structure or ground state is in some doubt; see the notes after the results.", "structure": {"cell": {"a": 6.083, "c": 4.861}, "sites": [["In", "2d", "1/3", "2/3", 0.5746], ["Hf", "1a", 0, 0, 0], ["F", "6i", 0.1567, 0.8433, 0.234]], "relaxed_in": "r²SCAN+rVV10", "starting_structure": "a calculated one from the Alexandria database"}, "values": {"electronic_permittivity": 3.21, "refractive_index": 1.79, "principal_refractive_indices": [1.703, 1.833, 1.833], "birefringence": 0.13, "reflectance_below_the_gap": 0.08, "electronic_polarisability_Å3_per_formula_unit": 15.8, "electronic_permittivity_tensor": [[3.36, 0, 0], [0, 3.36, 0], [0, 0, 2.9]], "born_charges_e": [{"site": "In", "mean": 1.95, "tensor": [[1.99, 0, 0], [0, 1.99, 0], [0, 0, 1.88]]}, {"site": "Hf", "mean": 5.28, "tensor": [[5.29, 0, 0], [0, 5.29, 0], [0, 0, 5.27]]}, {"site": "F", "mean": -1.53, "tensor": [[-1.75, 0.35, -0.91], [0.35, -1.34, 0.53], [-0.83, 0.48, -1.5]]}]}, "ground_state": {"method": "r²SCAN+rVV10", "program": "dft", "energy_above_hull_meV_per_atom": 69, "magnetic_order": "none"}, "notes_on_the_results": {"notes": ["The remaining notes are on the crystal's structure and ground state.", "Started from a learned potential's guess instead, DFT relaxes the crystal into another form, with space group P-3m1 and 20.07 Å³ per atom, which is 3 meV per atom lower.", "Another structure of this formula, one from Alexandria in space group C2/m, lies 6 meV per atom below the crystal."]}, "run_times": {"this_property": ["HSE06 single point (9 atoms, 18 k-points): 6 s on 16 vCPUs (Intel Xeon).", "HSE06 DFPT permittivity and Born charges with their ground state (9 atoms, 18 k-points, further k-points of its own for the field's response): 55 s on 16 vCPUs (Intel Xeon).", "Together these used 16 vCPU-minutes."]}}